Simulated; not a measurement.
{"formula": "CaFeO2", "space_group": "P-42_1m", "property": "electronic permittivity and Born charges", "method": {"name": "HSE06 perturbation theory, with the ions held, on the structure from r²SCAN+U (U = 2.5 eV on Fe), in its magnetic order", "program": "dft", "known_error": "In our tests of HSE06 on 15 magnetic insulators, beside four in which it gave no value or didn't finish, the electronic permittivity was typically 6% from the measured one, and no crystal's mean error was much over 10%, except in two compounds of Eu, whose values were 20 and 51% too high."}, "notes": ["The indices and the reflectance, at normal incidence, hold well below the gap and above the vibrations, and the polarisability is by Clausius and Mossotti's relation. A single permittivity is a mean over directions, and the single index and the reflectance follow from the mean electronic permittivity. The principal indices are listed lowest first, and the birefringence is their spread.", "Tensors have x along a and y in the plane of a and b, and a Born tensor is that of the atom at its site's listed position, with a row for each direction of the field.", "The structure's stability wasn't tested in HSE06.", "The remaining notes are on the crystal's structure and ground state.", "In our tests on oxides, the gap in r²SCAN with a U missed measured ones by 0.5 eV on average, and was about as often too wide as too narrow.", "r²SCAN+U can choose the wrong magnetic order, or give one to a crystal that really has none."], "caution": "The crystal's structure or ground state is in some doubt; see the notes after the results.", "structure": {"cell": {"a": 5.507, "c": 3.379}, "sites": [["Ca", "2c", 0, 0.5, 0.4164], ["Fe", "2a", 0, 0, 0], ["O", "4e", 0.222, 0.722, 0.8883]], "relaxed_in": "r²SCAN+U (U = 2.5 eV on Fe)", "starting_structure": "a calculated one from the Materials Project"}, "values": {"electronic_permittivity": 4.43, "refractive_index": 2.1, "principal_refractive_indices": [2.078, 2.078, 2.158], "birefringence": 0.081, "reflectance_below_the_gap": 0.127, "electronic_polarisability_Å3_per_formula_unit": 6.53, "electronic_permittivity_tensor": [[4.32, 0, 0], [0, 4.32, 0], [0, 0, 4.66]], "born_charges_e": [{"site": "Ca", "mean": 2.39, "tensor": [[2.27, 0.06, 0], [0.06, 2.27, 0], [0, 0, 2.63]]}, {"site": "Fe", "mean": 2.14, "tensor": [[2.87, -0.1, 0], [0.1, 2.87, 0], [0, 0, 0.66]]}, {"site": "O", "mean": -2.26, "tensor": [[-2.57, 0.47, 0.01], [0.47, -2.57, 0.01], [0, 0, -1.65]]}]}, "ground_state": {"method": "r²SCAN+U", "program": "dft", "energy_above_hull_meV_per_atom": 35, "magnetic_order": "antiferromagnetic"}, "notes_on_the_results": {"notes": ["The remaining notes are on the crystal's structure and ground state.", "The lowest calculated mixture of competing phases rests on the fitted energy of Fe, with which that metal's compounds are usually off by 0.1 eV for each of its atoms, and seldom by over 0.3. Alloys and other metal-rich compounds of Fe are left out in r²SCAN+U, and one of them might lower the mixture."]}, "run_times": {"this_property": ["HSE06 single point (16 atoms, 36 k-points, spin-polarised): 1.9 min on 16 vCPUs (AMD EPYC).", "HSE06 DFPT permittivity and Born charges with their ground state (16 atoms, 36 k-points, 144-point k-mesh for the field's response in a reduced basis, 18-point k-mesh for the exact exchange in that response, spin-polarised): 50 min on 32 vCPUs (AMD EPYC).", "Together these used 27 vCPU-hours."]}}